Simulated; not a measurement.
{"formula": "Sr6N3H2Cl", "space_group": "P-3m1", "property": "spin–orbit splittings at the band edges", "method": {"name": "r²SCAN with spin–orbit coupling", "program": "dft", "known_error": "In our tests on 11 semiconductors with no atom heavier than tellurium, r²SCAN's split-off energies were typically 5% under the measured ones (in Carrier and Wei, arXiv:cond-mat/0403409), while its gaps are usually too narrow, and its spin splittings have had only one test against measurement (Sakano et al., arXiv:1205.3005)."}, "notes": ["The bands, and so the gap, were made self-consistent with spin–orbit coupling, with no atom moved.", "The crystal has an inversion, which with time reversal keeps every level twofold, so no band's spins are split.", "The remaining notes are on the crystal's structure and ground state.", "The gap in r²SCAN is typically 20 to 30% too narrow, by our tests."], "structure": {"cell": {"a": 3.835, "c": 19.656}, "sites": [["Sr", "2c", 0, 0, 0.2507], ["Sr", "2d", "1/3", "2/3", 0.0688], ["Sr", "2d", "1/3", "2/3", 0.6117], ["N", "1a", 0, 0, 0], ["N", "2d", "1/3", "2/3", 0.3197], ["H", "2d", "1/3", "2/3", 0.8402], ["Cl", "1b", 0, 0, 0.5]], "relaxed_in": "r²SCAN", "starting_structure": "a calculated one, made by putting other elements into a structure from the Materials Project or the Crystallography Open Database and relaxing it with the learned potential PET-OMat"}, "values": {"r²SCAN_gap_without_the_coupling_eV": 2.19, "r²SCAN_gap_with_the_coupling_eV": 2.18, "valence_top_at": "M", "conduction_bottom_at": "M", "valence_spin_splitting_meV": 0, "valence_spin_splitting_coefficient_α_eV_Å": 0, "conduction_spin_splitting_meV": 0, "conduction_spin_splitting_coefficient_α_eV_Å": 0}, "ground_state": {"method": "r²SCAN", "program": "dft", "energy_above_hull_meV_per_atom": 2, "magnetic_order": "none"}, "notes_on_the_results": {"notes": ["Without the coupling, neither edge is a threefold level that lies clear of the other bands, so no split-off energy is given."]}, "run_times": {"this_property": ["r²SCAN+SOC single point with band energies (12 atoms, 36 k-points, with a search for the band edges over many further k-points): 14 s on 16 vCPUs (AMD EPYC)."]}}